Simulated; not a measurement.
{"formula": "AcSc(BO3)2", "space_group": "R-3", "property": "effective masses", "method": {"name": "r²SCAN without spin–orbit coupling or phonons, as the bare bands' conductivity masses, averaged over each edge's carriers at 300 K", "program": "The DFT code and BoltzTraP2 26.3.1"}, "notes": ["A carrier's mass is the harmonic mean over directions.", "The distance to the next band is the least at one k-point, among the states within 0.1 eV of the edge.", "Spin–orbit coupling on its heavy atoms can change the masses markedly.", "Coordinates of k are in the reciprocal axes of the conventional cell.", "The remaining notes are on the crystal's structure and ground state.", "The gap in r²SCAN is typically 20 to 30% too narrow, by our tests."], "caution": "Some of these results are doubtful; see the notes after them.", "structure": {"cell": {"a": 5.047, "c": 16.703}, "sites": [["Sc", "3a", 0, 0, 0], ["Ac", "3b", 0, 0, 0.5], ["B", "6c", 0, 0, 0.2598], ["O", "18f", 0.036, 0.4295, 0.4093]], "relaxed_in": "r²SCAN", "starting_structure": "a calculated one from the Alexandria database"}, "values": {"electron_mass_mₑ": 2.9, "electron_masses_by_direction_mₑ": {"in the ab plane": 2.7, "along c": 3.4}, "electron_density_of_states_mass_mₑ": 5.2, "effective_density_of_conduction_states_at_300_K_per_cm3": 3e+20, "conduction_bottom_at": "zone-boundary point k = (0, 0.5, 1)", "distance_to_the_next_conduction_band_eV": 0.24, "hole_mass_mₑ": 5.0, "hole_masses_by_direction_mₑ": {"in the ab plane": 3.7, "along c": 17}, "hole_density_of_states_mass_mₑ": 7.8, "effective_density_of_valence_states_at_300_K_per_cm3": 5.5e+20, "valence_top_at": "Γ", "distance_to_the_next_valence_band_eV": 0.18}, "ground_state": {"method": "r²SCAN", "program": "dft", "energy_above_hull_meV_per_atom": 9, "magnetic_order": "none"}, "notes_on_the_results": {"notes": ["HSE06 puts the conduction bottom at Γ, so the electrons' masses may differ from these."], "on_the_method": {"known_error": "We have no test on bands as narrow as its holes', whose masses depend strongly on the functional, and whose real carriers often hop as small polarons, while in our tests the electrons' masses of 12 semiconductors were 8% off HSE06's."}}, "run_times": {"this_property": ["r²SCAN single point with band energies, 2 runs (10 atoms, 81 k-points): 5 s (bands at 27 k-points) and 8 s (bands at 78 k-points) on 4 vCPUs (AMD EPYC).", "r²SCAN single point with band energies, 3 runs (10 atoms, 81 k-points): from 6 s (bands at 320 k-points) to 11 s (bands at 308 k-points) on 16 vCPUs, summing to 23 s.", "BoltzTraP2, band interpolation and Boltzmann transport (10 atoms, 5 bands, 373 irreducible k-points): 14 s on 4 vCPUs (Intel Xeon).", "Together these used 7.9 vCPU-minutes."]}}